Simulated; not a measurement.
{"formula": "Li6AmO6", "space_group": "R-3m", "property": "Bader charges", "method": {"name": "r²SCAN, with Bader's analysis of the density", "program": "our DFT code", "known_error": "In our tests on over 100 crystals, our DFT code's and VASP's mean charges of an element differed by 0.01 e in the median, and by about 0.3 e at most, in perchlorates, where our DFT code's match a calculation with all the electrons."}, "notes": ["A Bader charge is not an oxidation state: in a salt it's usually smaller, and in an alloy it also counts how the atoms share the space.", "Our own script averages the atoms' charges, and gives any maximum of the density on a bond between two like atoms of a non-metal or metalloid to those atoms.", "The values leave out spin–orbit coupling.", "The remaining notes are on the crystal's structure and ground state.", "Nearly all the compounds of Am from which the hull is built are copies of like elements' compounds, so a missing competing phase is likelier than usual.", "A partly filled 5f shell has several states in r²SCAN, and a calculation can end in one that is up to 0.1 eV per atom above the lowest, with another gap and another ranking of the magnetic orders. In our tests against measurement, r²SCAN bound trivalent americium too weakly, by about 0.8 eV for each Am atom, and tetravalent by 0.4. So it can make americium divalent where it really isn't.", "r²SCAN puts the filled 5f levels of americium too high and the empty ones too low, so the real gap may be much wider than r²SCAN's, as it was by 1.5 to 2 eV in our tests of three dioxides.", "r²SCAN can choose the wrong magnetic order, or give one to a crystal that really has none."], "caution": "The crystal's structure or ground state is in some doubt; see the notes after the results.", "structure": {"cell": {"a": 8.312, "c": 7.327}, "sites": [["Li", "18f", 0.3528, 0, 0], ["Am", "3a", 0, 0, 0], ["O", "18h", 0.1234, 0.8766, 0.1465]], "relaxed_in": "r²SCAN", "starting_structure": "a guess, made by putting other elements into another crystal's structure, with its cell estimated from like compounds, by learned potentials and a fit to DFT's volumes"}, "values": {"mean_charges_e": {"Li": 0.89, "Am": 2.51, "O": -1.31}, "mean_basin_volumes_Å3": {"Li": 3.0, "Am": 13.9, "O": 18.2}}, "ground_state": {"method": "r²SCAN", "program": "our DFT code", "energy_above_hull_meV_per_atom": 4, "magnetic_order": "antiferromagnetic", "kind_of_order_is_decided_in_this_method": false}, "notes_on_the_results": {"notes": ["The basins leave out 3% of the cell, where the density is under 0.001 electrons per bohr³.", "The remaining notes are on the crystal's structure and ground state.", "The ground state's moments on americium are the spins alone, without the orbital moments that spin–orbit coupling brings. The real moments on americium, and their order, may be quite different, or they may vanish.", "The magnetic order is undecided, since the lowest states are too close to rank with confidence.", "A distortion to a lower symmetry strains the crystal by up to 0.4% and shifts atoms by up to 0.01 Å, which is averaged out in the structure that is given."]}, "run_times": {"this_property": ["Our DFT code, r²SCAN single point with Bader charges (26 atoms, 147 k-points, spin-polarised): 52 s on 16 vCPUs (Intel Xeon)."]}}